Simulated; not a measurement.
{"formula": "MnHfTaO6", "space_group": "P4_2nm", "property": "Bader charges", "method": {"name": "r²SCAN+U (U = 1.7 eV on Mn), with Bader's analysis of the density", "program": "our DFT code", "known_error": "In our tests on over 100 crystals, our DFT code's and VASP's mean charges of an element differed by 0.01 e in the median, and by about 0.3 e at most, in perchlorates, where our DFT code's match a calculation with all the electrons."}, "notes": ["A Bader charge is not an oxidation state: in a salt it's usually smaller, and in an alloy it also counts how the atoms share the space.", "Our own script averages the atoms' charges, and gives any maximum of the density on a bond between two like atoms of a non-metal or metalloid to those atoms.", "The values leave out spin–orbit coupling.", "The remaining notes are on the crystal's structure and ground state.", "In our tests on oxides, the gap in r²SCAN with a U missed measured ones by 0.5 eV on average, and was about as often too wide as too narrow.", "r²SCAN+U can choose the wrong magnetic order, or give one to a crystal that really has none."], "structure": {"cell": {"a": 4.782, "c": 9.186}, "sites": [["Mn", "2a", 0, 0, 0], ["Hf", "2a", 0, 0, 0.3327], ["Ta", "2a", 0, 0, 0.6655], ["O", "4c", 0.1899, 0.1899, 0.5096], ["O", "4c", 0.1883, 0.1883, 0.8368], ["O", "4c", 0.1994, 0.1994, 0.1625]], "relaxed_in": "r²SCAN+U (U = 1.7 eV on Mn)", "starting_structure": "a calculated one from the Alexandria database"}, "values": {"mean_charges_e": {"Mn": 1.9, "Hf": 2.74, "Ta": 3.04, "O": -1.28}, "mean_basin_volumes_Å3": {"Mn": 7.8, "Hf": 10.0, "Ta": 9.1, "O": 13.0}}, "ground_state": {"method": "r²SCAN+U", "program": "our DFT code", "energy_above_hull_meV_per_atom": 39, "magnetic_order": "antiferromagnetic"}, "run_times": {"this_property": ["Our DFT code, r²SCAN+U single point with Bader charges (36 atoms, 96 k-points, spin-polarised): 97 s on 16 vCPUs (AMD EPYC)."]}}